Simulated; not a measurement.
{"formula": "Ba2Au6Ge", "space_group": "P-3m1", "property": "Mössbauer parameters", "of": {"nucleus": "197Au"}, "method": {"name": "r²SCAN", "program": "dft", "known_error": "Those of linear gold(I) were 11 to 38% too small, and those of square-planar gold(III) up to 1.9 mm/s off, most of all where the measured one is near zero."}, "notes": ["Spin–orbit coupling is left out, which can move the gradients at and beside Au. In our tests it moved some heavy elements' by next to nothing, and Bi's in Bi₂Se₃ by over half.", "Where the asymmetry is near 1, the signs and Vzz's axis say little.", "The line was fitted to shifts from −1.47 to +2.45 mm/s, so one outside that range may be further off."], "values": {"sites": {"Au": {"isomer_shift_mm_per_s": null, "quadrupole_splitting_mm_per_s": -1.47, "Vzz_1e21_V_per_m2": -12.6, "asymmetry": 0.82, "Vzz_axis": "at 29° to its shortest bond (to Ge)"}}}, "structure": {"cell": {"a": 6.398, "c": 5.954}, "sites": [["Ba", "2d", "1/3", "2/3", 0.1648], ["Au", "6i", 0.1792, 0.8208, 0.6802], ["Ge", "1a", 0, 0, 0]], "relaxed_in": "r²SCAN", "starting_structure": "a calculated one from the Alexandria database"}, "ground_state": {"method": "r²SCAN", "program": "dft", "energy_above_hull_meV_per_atom": 107, "magnetic_order": "none"}, "notes_on_the_results": {"notes": ["The parameters are for atoms at rest. Velocities are for the γ ray of 77.3 keV. The splitting has the sign of eQVzz, for the ground level's tabulated quadrupole moment Q of +547 mb (Stone, IAEA, INDC(NDS)-0833, 2021).", "At Au the isomer shift comes out as +3.93 mm/s.", "By Löwdin's projections in the DFT code, Au's d orbitals hold 9.72 electrons, and dxy + dx²−y² − (dxz + dyz)/2 − dz² is +0.01, with z along the axis of Vzz. These counts move charge from anions to cations, so they compare only between sites with like neighbours, and to about 0.03 electron. A positive imbalance makes Vzz more positive, but uneven p orbitals, which aren't counted, often outweigh it.", "The isomer shift is against a source in Pt, from the density at the nucleus by a straight line that is fitted to the measured shifts of 12 sites. It misses those by nearly a fifth of their range, so the shift isn't given as a value."]}, "run_times": {"this_property": ["r²SCAN single point with electric field gradients (9 atoms, 2,250 k-points): 3.2 min on 4 vCPUs (Intel Xeon).", "r²SCAN single point with electric field gradients on a coarser k-mesh as a check (9 atoms, 1,125 k-points): 50 s on 4 vCPUs (Intel Xeon).", "r²SCAN single point (9 atoms, 486 k-points): 20 s on 4 vCPUs (AMD EPYC).", "Together these used 17 vCPU-minutes."]}}